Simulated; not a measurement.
{"formula": "NaCr3Se3", "space_group": "P6_3/m", "property": "electric field gradients and quadrupole couplings", "method": {"name": "r²SCAN", "program": "dft", "known_error": "In our tests on 74 crystals, none a known magnet or with a U, 83 quadrupole couplings lay typically 10% from the measured ones, but small ones can be far off, and in four salts with nearly degenerate d orbitals Fe's Mössbauer splittings were mostly 1.6 to 3 times too large."}, "notes": ["The gradients are for atoms at rest. Vzz is the tensor's principal value of largest size. A coupling is the size of eQVzz/h, for the isotope's tabulated quadrupole moment Q (Stone, IAEA, INDC(NDS)-0833, 2021).", "The gradients are those of the magnetic state, whose order, uneven filling of the orbitals or slight distortion can give a site a gradient or an asymmetry that the structure's symmetry forbids. Where it makes a site's atoms differ, the largest is given. An NQR line leaves out the hyperfine field of that order, which would split it.", "The remaining notes are on the crystal's structure and ground state.", "r²SCAN can choose the wrong magnetic order, or give one to a crystal that really has none.", "r²SCAN puts the magnetic metals Cr, Fe and Co too low in energy beside many of their compounds, so this crystal's energy above the hull may be too high."], "caution": "Some of these results are doubtful; see the notes after them.", "values": {"sites": {"Na": {"Vzz_1e21_V_per_m2": 0.033, "asymmetry": 0.0, "Vzz_axis": "along c", "isotope": "23Na", "quadrupole_coupling_size_MHz": 0.082, "highest_NQR_line_MHz": 0.041}, "Cr": {"Vzz_1e21_V_per_m2": 2.66, "asymmetry": 0.94, "isotope": "53Cr", "quadrupole_coupling_size_MHz": 9.64, "highest_NQR_line_MHz": 5.48}, "Se": {"Vzz_1e21_V_per_m2": -6.11, "asymmetry": 0.3}}}, "structure": {"cell": {"a": 8.658, "c": 4.494}, "sites": [["Na", "2c", "1/3", "2/3", 0.25], ["Cr", "6h", 0.0496, 0.2194, 0.25], ["Se", "6h", 0.3716, 0.2888, 0.25]], "relaxed_in": "r²SCAN", "starting_structure": "a guess, made by putting other elements into another crystal's structure, and relaxing or resizing it with learned potentials"}, "ground_state": {"method": "r²SCAN", "program": "dft", "energy_above_hull_meV_per_atom": 78, "magnetic_order": "antiferromagnetic"}, "notes_on_the_results": {"notes": ["Where the asymmetry is near 1, Vzz's sign and axis say little.", "The remaining notes are on the crystal's structure and ground state.", "Without a U, the gap in r²SCAN of a compound with moments on an open d shell can be several times too narrow."]}, "run_times": {"this_property": ["r²SCAN single point with electric field gradients (14 atoms, 225 k-points, spin-polarised): 31 s on 16 vCPUs (AMD EPYC)."]}}